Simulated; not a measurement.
{"subject": "Diffusion of one Ir adatom on Ir(111) with Ta in a quarter of its top layer", "series": ["Ir adatoms on Ir(111), with a solute in a quarter of its top layer, in which the solute changes"], "substrate": "The cell has Ir₆₀Ta₄ and one adatom, in 10.84 × 10.84 Å at 60°, and is 22.1 Å high. It was cut from the fcc crystal (a = 3.834 Å in r²SCAN+rVV10), with close-packed rows along x, and its lowest 32 atoms are held. The added element's arrangement is a chosen model, p(2×2), and wasn't compared with others, such as mixed, clustered or misfitted ones. The clean slab was relaxed in each semilocal method, also from one random shake, which found nothing lower by over 0.02 eV. No other reconstruction was tried, whatever the real face does.", "method": {"r²SCAN+rVV10": "Plane-wave PAW in the DFT code, with a cutoff of 570 eV (the middle of a smooth one), 3 × 3 k-points centred on Γ, Gaussian smearing of 0.15 eV extrapolated to zero, and a dipole correction. Spin is collinear, with a free moment. Each site and saddle is converged to 0.03 eV/Å on DFT's own forces, and each saddle's DFT curvature along its path is negative or nearly zero, unless a doubt says otherwise. Forces had an SCF tolerance of 1e-6 eV an atom, which is looser than the default. Each energy had the default, and the program's search for lower electronic states.", "PBEsol": "Converged in the same way at its own lattice constant (-0.1%), with a cutoff of 420 eV. Its points began at r²SCAN+rVV10's, and it had no search of its own for other sites or paths.", "RPBE": "Converged in the same way at its own lattice constant (+1.4%), with a cutoff of 420 eV. Its points began at r²SCAN+rVV10's, and it had no search of its own for other sites or paths.", "search": "The learned potential PET-MAD-S v1.6.0 and then PET-OMAD-S v1.0.0, corrected to this case's 14 r²SCAN+rVV10 points, proposed the structures. From 12 unlike places it found 4 sites and traced 6 paths between sites, and 6 exchanges with one surface atom, of which DFT followed the lowest if it came within about 0.6 eV of the hops. Every energy here is DFT's, but which sites a saddle joins, and the stability of each point in other directions, rest on that corrected potential. An exchange that DFT didn't follow can still end far below the adatom's lowest site.", "left_out": "The energies have no zero-point or thermal part, and no spin–orbit coupling. The cell is neutral, and the surface has no defects but those named."}, "known_errors": ["No measurement on a strained, capped, alloyed or partly covered metal was compared. Against 87 measured barriers on flat faces, mostly of metals, r²SCAN+rVV10's median error is 26% (0.08 eV), more often too high than too low, which misses our mark of 20%. Between cases that share an adatom or a substrate and differ by over 0.1 eV, it has the right order in 169 of 186 pairs, with a mean error of 47% of the mean difference. The measurements have errors too, and those of different laboratories sometimes differ severalfold. On the 67 that all three have, the median errors are 25% in r²SCAN+rVV10, 26% in PBEsol and 19% in RPBE.", "Against 26 measured adsorption energies of metal atoms, nearly all on metals, r²SCAN+rVV10's median error is 26% (0.53 eV; always guessing the measured median gives 15%), and it binds too strongly in 21. That misses our mark of 10%.", "A harder search from other starts, begun on another potential, was made for 24 random cases of this sort. It changed none of 31 barriers by over 0.03 eV, and 2 more had a value in only one of the searches. Rearranged structures are only met by chance, and it met one over 0.1 eV below the usual search's lowest in 1 of those cases. In one its lowest site was 1.6 eV (20%) higher.", "In 15 random cases on flat metals, two more layers with a finer k-mesh and more vacuum changed barriers by a mean of 0.01 eV (2% of their mean size) and at most 0.03 eV, and adsorption energies by a mean of 0.04 eV (1% or less of their mean size) and at most 0.14 eV. In 1 case the larger cell gave no barrier. In one more the two cells' lowest sites were unlike structures, 2.8 eV apart.", "In 11 random cases on flat metals, a wider cell changed barriers by a mean of 0.01 eV (3% of their mean size) and at most 0.07 eV, and adsorption energies by a mean of 0.04 eV (1% of their mean size) and at most 0.11 eV. In one more the two cells' lowest sites were unlike structures, 1.1 eV apart."], "meanings": "An adsorption energy is from the clean slab and the free atom, and is negative where the atom binds. A barrier for hopping is the highest saddle on the lowest route that was found from the adatom's lowest site to a copy of it, less that site's energy. A structure counts as rearranged, and not as a site, if an atom of the slab has left its place, or if the adatom lies over 2 Å below where it would touch the slab from above (by covalent radii).", "doubts": ["Some of these results are doubtful; see the notes after them."], "energies_eV": {"barrier for hopping, in the easiest direction": {"r²SCAN+rVV10": 0.601, "PBEsol": 0.629, "RPBE": 0.637}, "adsorption energy": {"r²SCAN+rVV10": -6.016, "PBEsol": -6.722, "RPBE": -5.356}}, "agreement_between_methods": ["The barrier for hopping spans 0.036 eV among these 3 methods, or 6% of their mean size.", "The adsorption energy spans 1.366 eV among these 3 methods, or 23% of their mean size.", "They agree on the sign of each energy that more than one of them gives."], "rates_per_second": {"about": "At 25, 100, 250 and 400 °C, for crossing one copy of that saddle from the site that its barrier counts from, by transition-state theory with no tunnelling or recrossing. Every method takes r²SCAN+rVV10's prefactors, which treat the adatom alone, on a held slab, as a quantum harmonic oscillator. The prefactors haven't been checked against measurements, and an error of 0.1 eV in a barrier changes a rate 49-fold at 25 °C and 5.6-fold at 400 °C.", "hopping, in the easiest direction": {"prefactor": "2.8e12, 2.7e12, 2.7e12, 2.7e12 (from vibrations of 2.6, 2.7 and 5.2 THz at the site, and 2.7 and 5.0 THz across the saddle)", "r²SCAN+rVV10": "1.9e2, 2.1e4, 4.4e6, 8.6e7", "PBEsol": "6.4e1, 8.8e3, 2.4e6, 5.3e7", "RPBE": "4.7e1, 6.8e3, 2.0e6, 4.6e7", "fastest_over_slowest": "4.1, 3.1, 2.2, 1.9"}}, "routes_in_r²SCAN+rVV10": {"barrier for hopping, in the easiest direction": "Routes of this height span the whole plane. On the corrected potential one of them has 4 moves, of 1.5, 1.5, 1.6 and 1.6 Å, and advances by (-5.4, 0.0) Å."}, "sites_and_saddles_in_r²SCAN+rVV10": {"lowest site": {"place": "an hcp hollow (above an atom of the second layer)", "nearest_neighbours_A": "1 Ta at 2.41, 2 Ir at 2.48", "height_over_the_clean_slab's_outermost_atom_A": 1.84, "most_displaced_atom_of_the_slab": "Ta, by 0.15 Å", "adatom's_Bader_charge_e": -0.39, "adatom's_Hirshfeld_moment_muB": 0.27, "cell's_moment_muB": 0.51, "change_in_the_work_function_eV": -0.46, "atoms_around_the_adatom_A": "Ir 0.00 0.00 0.00; Ta -1.47 0.85 -1.71; Ir 1.39 0.87 -1.87; Ir -0.06 -1.64 -1.87; Ir 2.71 -1.57 -1.91; Ir -0.03 3.17 -1.92; Ir -2.76 -1.56 -1.92; Ir -0.06 0.03 -4.07"}, "saddle of the hop": {"energy_over_the_lowest_site_eV": 0.601, "place": "0.2 Å from a bridge", "nearest_neighbours_A": "2 Ir at 2.42, 1 Ir at 2.83, 1 Ta at 3.13", "height_over_the_clean_slab's_outermost_atom_A": 1.86, "most_displaced_atom_of_the_slab": "Ir, by 0.10 Å", "adatom's_Bader_charge_e": -0.21, "adatom's_Hirshfeld_moment_muB": 1.25, "cell's_moment_muB": 2.05, "change_in_the_work_function_eV": -0.49, "adatom's_rough_share_of_the_motion_along_the_path": 0.9, "atoms_around_the_adatom_A": "Ir 0.00 0.00 0.00; Ir -0.91 -1.17 -1.91; Ir 0.56 1.37 -1.91; Ir 1.86 -1.07 -1.85; Ta -2.22 1.28 -1.80; Ta 0.51 -3.44 -1.87; Ta 3.23 1.28 -1.87"}}, "clean_surface": {"work_function_eV": {"r²SCAN+rVV10": 5.42, "PBEsol": 5.36, "RPBE": 5.11}, "top_layer's_d_band_centre_from_the_Fermi_level_eV": {"r²SCAN+rVV10": {"Ir": -2.24, "Ta": 0.3}}}, "free_atom": {"moment_muB": {"r²SCAN+rVV10": 3.0, "PBEsol": 3.0, "RPBE": 3.0}}, "notes_on_the_results": {"doubts": ["For the lowest site, the program warned in r²SCAN+rVV10 that it couldn't confirm the electronic state as the lowest."]}, "run_times": ["r²SCAN+rVV10 relaxation of a bulk metal in the DFT code (1 atoms): 12 s on 8 vCPUs (AMD EPYC).", "r²SCAN+rVV10 relaxation of a clean slab (64 atoms): 1,468 s on 16 vCPUs (AMD EPYC).", "search for sites and paths on the learned potential PET-MAD-S v1.6.0 (65 atoms): 306 s on 8 vCPUs (AMD EPYC).", "r²SCAN+rVV10 single points that steer the search in the DFT code, 5 runs (65 atoms): 85 to 340 s each on 16 vCPUs (AMD EPYC).", "search for sites and paths on the learned potential PET-OMAD-S v1.0.0, corrected to the DFT points so far, 2 runs (65 atoms): 174 to 184 s each on 8 vCPUs (Intel Xeon).", "r²SCAN+rVV10 points that settle a minimum, and its search for lower states, in the DFT code (65 atoms): 1,925 s on 16 vCPUs (AMD EPYC).", "r²SCAN+rVV10 points that settle a saddle, and its search for lower states, in the DFT code (65 atoms): 923 s on 16 vCPUs (Intel Xeon).", "r²SCAN+rVV10 single point of a clean slab, with the search for lower states, in the DFT code (64 atoms): 1,659 s on 16 vCPUs (Intel Xeon).", "r²SCAN+rVV10 states of a free atom in the DFT code (1 atoms): 242 s on 8 vCPUs (AMD EPYC).", "r²SCAN+rVV10 single points for the adatom's vibrations in the DFT code, 2 runs (65 atoms): 1,124 to 1,315 s each on 16 vCPUs (Intel Xeon).", "PBEsol relaxation of a bulk metal in the DFT code (1 atoms): 8 s on 8 vCPUs (AMD EPYC).", "PBEsol relaxation of a clean slab, 2 runs (64 atoms): 31 to 296 s each on 16 vCPUs (AMD EPYC, Intel Xeon).", "PBEsol single point of a clean slab, with the search for lower states, in the DFT code (64 atoms): 327 s on 16 vCPUs (AMD EPYC).", "PBEsol states of a free atom in the DFT code (1 atoms): 30 s on 8 vCPUs (AMD EPYC).", "PBEsol points that settle a minimum, and its search for lower states, in the DFT code (65 atoms): 308 s on 16 vCPUs (Intel Xeon).", "PBEsol points that settle a saddle, and its search for lower states, in the DFT code (65 atoms): 480 s on 16 vCPUs (AMD EPYC).", "RPBE relaxation of a bulk metal in the DFT code (1 atoms): 9 s on 8 vCPUs (AMD EPYC).", "RPBE relaxation of a clean slab, 2 runs (64 atoms): 43 to 412 s each on 16 vCPUs (Intel Xeon).", "RPBE single point of a clean slab, with the search for lower states, in the DFT code (64 atoms): 345 s on 16 vCPUs (AMD EPYC).", "RPBE states of a free atom in the DFT code (1 atoms): 49 s on 8 vCPUs (AMD EPYC).", "RPBE points that settle a minimum, and its search for lower states, in the DFT code (65 atoms): 601 s on 16 vCPUs (Intel Xeon).", "RPBE points that settle a saddle, and its search for lower states, in the DFT code (65 atoms): 399 s on 16 vCPUs (AMD EPYC)."]}